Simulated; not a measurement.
{"formula": "Li2ZnGeO4", "space_group": "Pc", "property": "piezoelectric response", "method": {"name": "r²SCAN, from the Berry phases and stresses of strained cells, the Born charges and the vibrations at Γ, at 0 K", "program": "dft", "known_error": "In our tests of r²SCAN on three crystals like wurtzite, d₃₃ was 2 to 20% from the measured one, and a soft crystal's coefficients, or those whose electrons' and atoms' parts largely cancel, can be much further off."}, "notes": ["The coefficients are the independent ones of one domain, in Voigt's notation, with x along a and y in the plane of a and b. e is for a held strain, and d for a free crystal. Both change sign in the inverted crystal.", "The remaining notes are on the crystal's structure and ground state.", "The gap in r²SCAN is typically 20 to 30% too narrow, by our tests."], "structure": {"cell": {"a": 5.028, "b": 5.421, "c": 8.069, "beta": 128.33}, "sites": [["Li", "2a", 0, 0.164, 0], ["Li", "2a", 0.2512, 0.3282, 0.7515], ["Zn", "2a", 0.7462, 0.3343, 0.2477], ["Ge", "2a", 0.4946, 0.1682, 0.5003], ["O", "2a", 0.1436, 0.1751, 0.4997], ["O", "2a", 0.3778, 0.3221, 0.2711], ["O", "2a", 0.6083, 0.1386, 0.0005], ["O", "2a", 0.8375, 0.3211, 0.7289]], "relaxed_in": "r²SCAN", "starting_structure": "a calculated one from the Materials Project"}, "values": {"largest_longitudinal_e_C_per_m2": 0.92, "largest_longitudinal_d_pC_per_N": 8.6, "largest_shear_d_pC_per_N": 11.9, "size_of_hydrostatic_d_pC_per_N": 0.5, "largest_longitudinal_g_mV_m_per_N": 117, "largest_thickness_coupling_k2_percent": 7.9, "largest_shear_thickness_coupling_k2_percent": 10.3, "largest_clamped_film_e31f_C_per_m2": 0.75, "largest_harvesting_figure_GPa": 8.2, "e_C_per_m2": {"e11": -0.92, "e12": 0.4, "e13": 0.44, "e15": 0.04, "e24": -0.04, "e26": 0.32, "e31": 0.02, "e32": -0.04, "e33": -0.01, "e35": 0.3}, "d_pC_per_N": {"d11": -8.6, "d12": 3.3, "d13": 4.8, "d15": 0.8, "d24": -1.1, "d26": 8.1, "d31": 0.3, "d32": -0.3, "d33": 0.0, "d35": 6.4}, "elastic_constants_GPa": {"C11": 157, "C12": 55.6, "C13": 53.4, "C22": 167, "C23": 69.6, "C33": 139, "C44": 46.2, "C55": 46.6, "C66": 39.6, "C15": -0.4, "C25": -0.9, "C35": 0.6, "C46": 1.0}}, "ground_state": {"method": "r²SCAN", "program": "dft", "energy_above_hull_meV_per_atom": 0, "magnetic_order": "none"}, "notes_on_the_results": {"notes": ["The longitudinal e is largest in size along a, at −0.92 C/m². Of that, +0.40 comes from the electrons with the atoms held, and −1.32 from the atoms' shifts.", "A plate's most nearly longitudinal thickness vibration has a coupling k² of up to 7.9%, with the plate's normal along a. Along it, the static permittivity with the cell held is 7.1, and the stiffness against stretching is 157 GPa. A shear thickness vibration's k² is up to 10.3%, with the normal along (x, y, z) = (0.84, 0.00, 0.55). Its motion is along (x, y, z) = (−0.49, 0.00, 0.87), with an e of 0.57 C/m² in size and a stiffness at zero field of 47.6 GPa. The static permittivity along that normal is 6.8.", "In a film that its substrate holds in the plane, the transverse coefficient e₃₁,f, which is the charge on its faces for a stretch in the plane, is up to 0.75 C/m² in size, with the film's normal along (x, y, z) = (−1.00, 0.00, 0.02). With that normal, e₃₁,f is −0.75 C/m² for a stretch along (x, y, z) = (0.02, 0.00, 1.00), against −0.73 for one across that. Of the −0.75, +0.37 comes from the electrons with the atoms held, and −1.12 from the atoms' shifts. The harvesting figure e₃₁,f²/ε is up to 8.2 GPa, with the normal along (x, y, z) = (−1.00, 0.00, 0.02), where the film's relative permittivity is 7.7.", "In size, the largest longitudinal d is 8.6 pC/N, along a. The largest voltage coefficient g of a plate with electrodes on its faces, which is d over the free crystal's permittivity, both along its normal, is 117 mV m/N, along a. The largest shear coefficient of any cut is 11.9 pC/N in size, with the field along (x, y, z) = (0.86, 0.00, 0.51), and the shear in a plane that contains the field. The hydrostatic coefficient, which is the polarisation that an equal pressure on all sides gives, is 0.5 pC/N in size."]}, "run_times": {"this_property": ["r²SCAN DFPT Γ-point phonons, permittivity and Born charges with their ground state (16 atoms, 54 k-points, further k-points of its own for the field's response): 2.0 min on 4 vCPUs (Intel Xeon 6975P-C).", "r²SCAN single point with Berry-phase polarisation, 9 runs (16 atoms, 100 k-points): 7 to 38 s each on 4 vCPUs, summing to 2.3 min.", "Together these used 17 vCPU-minutes."]}}